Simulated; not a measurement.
{"material": "amorphous Al₈₆Hf₁₄ oxide", "family": "amorphous high-κ oxides", "design": {"base": "Al", "second": "Hf", "second_percent": 14, "third": null, "third_percent": 0, "fourth": null, "fourth_percent": 0, "nitrogen": 0}, "nominal_atomic_percent": {"Al": 33.46, "Hf": 5.45, "O": 61.09}, "method": "One cell of this glass, which learned potentials quenched from the melt and DFT then relaxed. One cell's values scatter about the glass's. Springs kept the hot anions from pairing. So fast a quench leaves more disorder than a real glass has, and the composition may really crystallise or unmix. VASP then calculated the cells in r²SCAN+rVV10 at one k-point, without spin. A cell counts as relaxed if no force is over 0.15 eV/Å. A learned potential proposes how the ions follow a strain or a field, and directions in which it slides are pinned. That can leave one cell's modulus a fifth too high. The moduli are Voigt's averages, an upper bound. Neighbours are counted within 1.32 times the cation's usual distance to its three nearest anions, and their means are over the cations. The mean bond length averages each kind of bond's median. The formation energy is from the elements' crystals and molecules, whose runs had their own cutoff and k-meshes, with no correction. The electrons' responses are plain r²SCAN's. The spectrum is of independent electrons on a finer mesh, with the empty bands raised by HSE06's shift. Tauc's line is fitted where α is 30,000 to 200,000 per cm, and no gap is given where it ends well below the cells' lowest transitions. The index is at 633 nm, from ε∞ in a finite field, with that spectrum's dispersion.", "check_against_measurements": {"summary": "Against measurements on dense films and bulk glasses of oxides and oxynitrides, this method's mean error, and its root-mean-square error in a change, were: density 1% low and 5% (45 cases); Young's modulus 18% low and 21% (29 cases); index 1% high and 3% (34 cases); dielectric constant κ 3% low and 37% (76 cases); Tauc gap 13% low and 23% (31 cases, and 1 with no value). Over amorphous materials of all sorts, they were 1% high and 2% for 50 bond lengths, and 1% high and 13% for 53 coordination numbers. No formation energy or thermal conductivity was compared.", "properties": {"density": {"bar": "met", "least_change_taken_as_resolved": "12%"}, "Young's modulus": {"bar": "missed, with an error in a change of 21% (23% among films), against a bar of 11% and 64% for predicting no change", "least_change_taken_as_resolved": "26%"}, "refractive index": {"bar": "missed, with an error in a change of 4.1% among films, against a bar of 3.5% and 19% for predicting no change", "least_change_taken_as_resolved": "7%"}, "dielectric constant κ": {"bar": "missed, with an error in a change of 37% (45% among films), against a bar of 15% and 90% for predicting no change", "least_change_taken_as_resolved": "57%"}, "Tauc gap": {"bar": "missed, with an error in a change of 23%, against a bar of 9% and 39% for predicting no change", "least_change_taken_as_resolved": "26%"}, "mean bond length": {"bar": "missed, with an error in a change of 2.7% among films, against a bar of 2% and 22% for predicting no change", "least_change_taken_as_resolved": "4%"}, "mean coordination number": {"bar": "missed, with an error in a change of 13% (15% among films), against a bar of 10% and 69% for predicting no change", "least_change_taken_as_resolved": "17%"}}}, "atoms_in_the_cell": {"Al": 34, "Hf": 5, "O": 61}, "density_g_per_cm3": 4.197, "youngs_modulus_gpa": 155.227, "mean_coordination": 4.872, "mean_bond_length_angstrom": 1.863, "formation_energy_ev_per_atom": -3.28, "static_dielectric_constant": 9.871, "refractive_index": 1.736, "tauc_gap_ev": 5.879, "bulk_modulus_gpa": 128.663, "shear_modulus_gpa": 59.752, "electronic_dielectric_constant": 2.962, "hse06_gap_between_levels_at_gamma_ev": 5.455, "failures": [], "structure_from_the_learned_potential": {"cubic_cell_side_angstrom": 10.339, "positions_angstrom": {"Al": [[1.292, 1.517, 6.477], [2.537, 6.582, 5.678], [2.05, 8.841, 3.416], [4.423, 8.317, 7.609], [7.837, 2.065, 9.633], [9.68, 0.838, 1.654], [9.363, 8.58, 6.105], [3.526, 9.743, 5.237], [9.369, 2.408, 4.271], [4.047, 1.536, 3.864], [6.602, 6.413, 2.179], [0.392, 5.346, 3.354], [5.112, 5.027, 4.383], [3.676, 6.3, 1.978], [4.258, 4.969, 7.604], [6.566, 3.303, 6.376], [2.026, 4.041, 5.124], [1.198, 4.388, 7.994], [0.727, 6.275, 0.635], [8.382, 3.94, 1.346], [1.609, 2.613, 2.693], [6.712, 2.561, 3.472], [7.01, 6.566, 7.696], [4.517, 8.788, 1.644], [5.294, 1.663, 8.196], [0.341, 1.612, 9.302], [9.16, 5.098, 9.247], [7.199, 9.931, 2.997], [6.071, 4.612, 9.993], [8.631, 1.332, 6.763], [3.015, 0.312, 8.069], [1.605, 9.496, 0.671], [9.614, 8.287, 2.58], [7.918, 7.235, 4.322]], "Hf": [[2.68, 3.871, 0.191], [9.078, 5.004, 6.017], [6.299, 9.788, 6.132], [1.482, 7.464, 8.279], [4.584, 1.356, 0.745]], "O": [[5.555, 5.677, 8.662], [2.25, 8.281, 5.056], [5.022, 0.633, 5.003], [6.4, 6.178, 3.972], [9.533, 5.063, 0.666], [2.962, 8.944, 8.511], [4.613, 8.558, 5.839], [3.709, 1.549, 9.178], [0.834, 9.321, 2.289], [2.762, 2.144, 1.419], [3.875, 5.111, 5.73], [1.165, 5.849, 6.706], [5.218, 2.077, 2.604], [6.231, 1.406, 9.754], [3.243, 7.905, 2.55], [6.811, 1.576, 7.053], [8.682, 9.797, 1.996], [9.073, 1.536, 8.512], [7.662, 1.127, 3.839], [0.503, 0.53, 0.329], [5.118, 3.314, 7.474], [1.923, 5.645, 4.266], [3.393, 9.866, 0.751], [6.904, 8.858, 4.383], [8.308, 9.921, 6.551], [2.901, 4.552, 8.616], [1.082, 8.001, 10.265], [0.122, 1.696, 2.965], [8.311, 3.006, 5.726], [8.231, 6.464, 8.881], [4.283, 5.015, 2.886], [5.206, 7.159, 1.339], [2.7, 2.688, 4.126], [3.377, 6.844, 7.37], [2.713, 0.54, 6.262], [6.846, 4.948, 1.25], [0.217, 3.831, 4.592], [0.348, 6.819, 2.279], [5.759, 9.986, 1.879], [7.639, 3.81, 9.532], [4.711, 3.567, 0.187], [10.099, 1.338, 5.681], [1.752, 3.21, 6.664], [1.173, 4.178, 2.098], [8.714, 2.136, 0.823], [8.285, 7.098, 6.194], [9.185, 5.823, 4.187], [2.554, 5.836, 0.726], [0.631, 5.807, 9.213], [9.519, 8.43, 4.355], [8.204, 3.438, 3.036], [5.833, 3.429, 4.739], [9.732, 4.223, 7.769], [6.18, 8.129, 7.644], [7.986, 7.439, 2.447], [1.287, 0.844, 8.115], [7.103, 5.007, 6.634], [0.304, 8.508, 7.242], [4.856, 10.333, 7.66], [1.02, 3.189, 9.54], [3.051, 0.001, 3.602]]}}, "structure_relaxed_by_dft": {"cubic_cell_side_angstrom": 10.33, "positions_angstrom": {"Al": [[1.298, 1.512, 6.467], [2.525, 6.594, 5.666], [2.037, 8.847, 3.404], [4.42, 8.3, 7.602], [7.826, 2.064, 9.624], [9.674, 0.832, 1.653], [9.362, 8.576, 6.096], [3.524, 9.735, 5.221], [9.365, 2.406, 4.269], [4.052, 1.542, 3.857], [6.593, 6.406, 2.174], [0.395, 5.342, 3.345], [5.1, 5.015, 4.376], [3.663, 6.295, 1.983], [4.248, 4.968, 7.598], [6.567, 3.311, 6.377], [2.043, 4.049, 5.127], [1.195, 4.369, 8.002], [0.723, 6.271, 0.633], [8.374, 3.934, 1.354], [1.612, 2.609, 2.696], [6.712, 2.556, 3.481], [7.01, 6.56, 7.695], [4.509, 8.779, 1.63], [5.286, 1.665, 8.192], [0.334, 1.606, 9.287], [9.15, 5.091, 9.246], [7.186, 9.926, 3.003], [6.06, 4.609, 9.986], [8.625, 1.333, 6.753], [3.013, 0.307, 8.066], [1.599, 9.49, 0.653], [9.602, 8.281, 2.569], [7.911, 7.223, 4.314]], "Hf": [[2.676, 3.866, 0.2], [9.095, 5.012, 6.016], [6.293, 9.782, 6.13], [1.482, 7.442, 8.268], [4.58, 1.346, 0.746]], "O": [[5.55, 5.676, 8.655], [2.249, 8.288, 5.041], [5.021, 0.626, 4.989], [6.387, 6.169, 3.966], [9.524, 5.055, 0.675], [2.96, 8.925, 8.504], [4.604, 8.546, 5.831], [3.701, 1.552, 9.172], [0.824, 9.321, 2.272], [2.764, 2.141, 1.425], [3.861, 5.09, 5.722], [1.151, 5.84, 6.698], [5.229, 2.081, 2.599], [6.222, 1.408, 9.752], [3.229, 7.906, 2.538], [6.802, 1.578, 7.042], [8.665, 9.794, 2.004], [9.061, 1.538, 8.503], [7.657, 1.122, 3.863], [0.502, 0.534, 0.326], [5.116, 3.318, 7.47], [1.92, 5.652, 4.263], [3.384, 9.856, 0.74], [6.895, 8.841, 4.38], [8.301, 9.914, 6.54], [2.896, 4.55, 8.615], [1.069, 7.992, 10.246], [0.124, 1.697, 2.962], [8.311, 3.008, 5.73], [8.228, 6.462, 8.881], [4.272, 5.0, 2.877], [5.196, 7.15, 1.34], [2.706, 2.691, 4.127], [3.375, 6.825, 7.355], [2.716, 0.536, 6.257], [6.841, 4.939, 1.252], [0.228, 3.83, 4.592], [0.351, 6.819, 2.276], [5.744, 9.978, 1.887], [7.627, 3.809, 9.523], [4.706, 3.568, 0.191], [10.095, 1.332, 5.674], [1.749, 3.206, 6.662], [1.18, 4.176, 2.098], [8.702, 2.134, 0.828], [8.292, 7.089, 6.187], [9.17, 5.807, 4.173], [2.551, 5.839, 0.721], [0.633, 5.789, 9.207], [9.516, 8.417, 4.348], [8.204, 3.426, 3.042], [5.826, 3.426, 4.741], [9.72, 4.213, 7.771], [6.181, 8.118, 7.624], [7.981, 7.425, 2.44], [1.288, 0.842, 8.106], [7.104, 5.01, 6.635], [0.319, 8.501, 7.224], [4.85, 10.326, 7.652], [1.018, 3.178, 9.536], [3.041, 0.017, 3.59]]}}, "run_times": ["melt and quench on the learned potential PET-MAD-S 1.6, 6 runs (100 to 103 atoms): 2,833 to 3,914 s each on 4 vCPUs (Intel Xeon).", "r²SCAN+rVV10 relaxation in VASP, 6 runs (100 to 103 atoms): 230 to 356 s each on 16 vCPUs (AMD EPYC, Intel Xeon).", "r²SCAN response to a field in VASP, 4 runs (100 to 103 atoms): 511 to 815 s each on 16 vCPUs (AMD EPYC, Intel Xeon).", "r²SCAN+rVV10 force constants in VASP, 4 runs (100 to 103 atoms): 363 to 607 s each on 16 vCPUs (AMD EPYC, Intel Xeon).", "r²SCAN+rVV10 elastic constants in VASP, 6 runs (100 to 103 atoms): 562 to 1,075 s each on 16 vCPUs (AMD EPYC, Intel Xeon).", "HSE06 levels in VASP, 4 runs (100 to 103 atoms): 101 to 160 s each on 16 vCPUs (AMD EPYC, Intel Xeon).", "r²SCAN optical spectrum in VASP, 4 runs (100 to 103 atoms): 309 to 583 s each on 16 vCPUs (AMD EPYC, Intel Xeon)."]}